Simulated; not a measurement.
{"what": "The least recoil energy that knocks Cl off a surface, as in sputtering and in the ion step of plasma atomic layer etching", "surface": "Si(100)-(2×1), with one OH and one H on each dimer, and every OH on the same side of the row, then modified (OH replaced by Cl: 3 in the cell, or 2.5 per nm²)", "kick": "It's given to the Cl atom, along the outward normal.", "series": "Other records change the material, its ending, the modifier, its coverage, the kicked atoms or the angle.", "method": "Born–Oppenheimer molecular dynamics in plane-wave PAW DFT, with r²SCAN in VASP, a cutoff of 400 eV and no dipole correction. It has a shifted 2×2 mesh, Gaussian smearing of 0.08 eV, whose free energy it follows, and the PAW files Cl, H, O and Si.", "search": "The kicked atoms are given one common velocity, and the rest start still, at 0 K. Velocity Verlet moves them on VASP's forces, with no thermostat and a time step that keeps each move under about 0.1 Å. As bonds stretch, the electrons are solved again from spin-polarised starts, and a lower state is taken. A trial near the threshold then goes back to about where that state became the lower. The energy that it still gains is added to the outward motion of the kicked atoms and their ligands. A trial ends once the leading atom has turned back, or has come clear, with whatever it carries, by 2.5 Å more than the covalent radii's sum and at least 4 Å, or by 0.8 Å less once it's over the whole slab and pulled by under 0.2 eV/Å. One that does neither in 1.6 ps or 700 steps, or that nears the slab's next image, counts as not leaving. One that is clear counts as leaving if it has energy to spare. That is its kinetic energy along the normal, less the binding that remains and the numerical drift of the total energy, of which a hot molecule, or one with atoms that weren't kicked, is charged only its rise's share. The binding comes from the slab and the fragment calculated apart, each neutral and as it stands. Kicks are tried until one that takes it off and one that doesn't lie within 6%. That assumes that a stronger kick never does less, which can fail where the atom runs into others or can take them with it. Where that seemed likely, a weaker kick was tried too.", "limits": "This is one site and one direction, and counts only the first flight. What leaves is taken to be neutral, and the electrons stay in their lowest state that was found. Their total spin is free to change, which a real flight may be too quick for, and would then cost more. There are no vibrations, which would spread the threshold, and no spin–orbit coupling, which would lower it for a heavy open-shell atom. It isn't the ion energy at which sputtering begins, since an ion passes on only part of its energy, and that has to be turned outwards.", "check_against_measurements": "Three thresholds in r²SCAN were checked against electron-beam damage. A threshold's largest part is the energy to free an atom, which was checked by 24 elements' cohesive energies, without zero-point or spin–orbit terms. In r²SCAN those are a mean of 0.36 eV (6%) off, and the differences between elements 0.51 eV (25%), of which 94% have the right sign. The three thresholds meet the marks that were set beforehand, but those differences miss theirs, of 20%, so a comparison between elemental solids is rough. Its bonds to other elements weren't checked.", "slab": "Cl₃H₂₁OSi₅₆, over 118 Å². The slab was cut from the bulk crystal, with 7 atomic layers and an H-capped back. The lowest 2 layers and their H are held. The best arrangements from annealing with the learned potential PET-MAD-S were at most 0.01 eV lower in DFT. The modified layer is the lowest, in r²SCAN+rVV10 in our DFT code, of those that learned potentials proposed after 4,009 trial structures. A plasma leaves a layer that is less ordered, and often thicker. Its lattice is r²SCAN+rVV10's, from our DFT code. Its free atoms were relaxed in r²SCAN in VASP, to a largest force of 0.04 eV/Å.", "threshold_in_r²SCAN": {"eV": 4.96, "between_eV": [4.785, 5.048], "found": "where the spare energy vanishes, by interpolation", "the_Cl_leaves_just_above_it_as": "Cl", "ratio_to_the_frozen_removal_energy": 1.21}, "the_kicked_atoms": {"about": "In r²SCAN, before the kick. Bonds are judged by distance, up to 1.25 times the covalent radii's sum, but none is counted between a compound's cations, and only one for an H on a non-metal. Bader's charges scatter by about 0.1 e between like atoms, and divide a bond between the host's own atoms unreliably.", "kicked_mass_Da": 35.5, "depth_of_the_Cl_under_the_highest_atom_Å": 0.16, "bonds_to_the_rest_Å": {"Cl–Si": [2.07]}, "Bader_charges_e": {"the_kicked_Cl": -0.75, "mean_of_the_atoms_that_hold_it": {"Si": 0.63}}, "the_slab's_gap_on_these_k_points_eV": 1.62}, "frozen_removal_energy": {"about": "The energy to take the kicked atoms far away with every atom frozen, theirs and the slab's, as single points on the r²SCAN structure. The slab and the free atoms are each neutral, and each the lowest that a few starting spins led to. The other methods start from r²SCAN's electronic states, and only rVV10 has long-range dispersion. Nothing relaxes, so it's more than a desorption energy.", "eV": {"r²SCAN": 4.11, "r²SCAN+rVV10": 4.22, "PBEsol": 4.38, "RPBE": 3.86, "HSE06": 4.12}, "the_methods": "agree that it costs energy", "spread_eV": 0.51, "spread_%_of_r²SCAN's": 12.5, "moments_in_r²SCAN_μB": {"free Cl": 1, "the slab that is left": 1.0}}, "trials_in_r²SCAN": [{"kick_eV": 4.785, "outcome": "Cl comes clear, but would fall back", "after_fs": 135, "steps_calculated": 90, "highest_rise_Å": 3.04, "kinetic_energy_along_the_normal_eV": 0.18, "binding_that_remains_eV": 0.44, "spare_eV": -0.3, "gained_by_changes_of_spin_state_eV": 0.01, "drift_of_the_total_energy_%_of_the_kick": 0.8}, {"kick_eV": 5.048, "outcome": "Cl leaves", "after_fs": 102, "steps_calculated": 68, "highest_rise_Å": 2.94, "kinetic_energy_along_the_normal_eV": 0.55, "binding_that_remains_eV": 0.37, "spare_eV": 0.14, "gained_by_changes_of_spin_state_eV": 0.02, "drift_of_the_total_energy_%_of_the_kick": 0.8}, {"kick_eV": 6.057, "outcome": "Cl leaves", "after_fs": 72, "steps_calculated": 48, "highest_rise_Å": 2.88, "kinetic_energy_along_the_normal_eV": 1.75, "binding_that_remains_eV": 0.33, "spare_eV": 1.38, "gained_by_changes_of_spin_state_eV": 0.01, "drift_of_the_total_energy_%_of_the_kick": 0.7}], "the_slowest_flight_that_left": {"about": "In r²SCAN, after the kick of 5.048 eV. The rise, the kinetic energy and the pull are along the normal, for the centre of mass of the kicked atoms with any ligands that hung on them, less any that have broken away. Their moment is that within the PAW spheres, which hold only part of it.", "columns": ["fs", "rise_Å", "kinetic_energy_eV", "the_cell's_potential_energy_eV", "pull_back_eV_per_Å", "moment_μB"], "rows": [[10.3, 0.52, 4.09, 0.92, 2.61, 0.0], [22.3, 1.03, 2.79, 2.07, 2.31, 0.0], [35.8, 1.51, 1.8, 2.98, 1.84, 0.0], [55.3, 2.03, 1.01, 3.78, 1.07, 0.35], [77.8, 2.51, 0.68, 4.08, 0.43, 0.45]], "hardest_pull_eV_per_Å": 2.62, "at_a_rise_of_Å": 0.59, "as_Cl_comes_clear": {"angle_from_the_normal_deg": 19, "kinetic_energy_of_its_sideways_motion_eV": 0.07, "kinetic_energy_of_the_slab_eV": 0.32, "largest_move_of_an_atom_of_the_slab_Å": 0.43}}, "least_energy_of_a_particle_that_could_give_the_kick": {"about": "By the kinematics of one elastic head-on collision, from the r²SCAN threshold. They hold only for one direct hit from behind the atom, as by an electron that has crossed a thin foil, and aren't thresholds for a plasma's ions.", "an_ion_eV": {"He": 13.6, "Ne": 5.37, "Ar": 4.98, "Kr": 5.94, "Xe": 7.41}, "an_electron_keV": 74.7}, "tests_of_the_method": {"The frozen removal energy in r²SCAN on a Γ-centred 3×3 mesh": {"eV": 4.11, "difference_eV": 0.0, "difference_%": 0.0}}, "structure": {"about": "In Å, with atoms counted from 0.", "cell": [[10.872, 0.0, 0.0], [0.0, 10.872, 0.0], [0.0, 0.0, 25.0]], "symbols": ["Si", "Si", "Si", "Si", "Si", "Si", "Si", "Si", "Si", "Si", "Si", "Si", "Si", "Si", "Si", "Si", "H", "H", "H", "H", "H", "H", "H", "H", "H", "H", "H", "H", "H", "H", "H", "H", "Si", "Si", "Si", "Si", "Si", "Si", "Si", "Si", "Si", "Si", "Si", "Si", "Si", "Si", "Si", "Si", "Si", "Si", "Si", "Si", "Si", "Si", "Si", "Si", "Si", "Si", "Si", "Si", "Si", "Si", "Si", "Si", "Si", "Si", "Si", "Si", "Si", "Si", "Si", "Si", "H", "H", "Cl", "O", "H", "H", "Cl", "Cl", "H"], "positions": [[5.436, 5.436, 2.928], [8.154, 8.154, 2.928], [5.436, 0.0, 2.928], [8.154, 2.718, 2.928], [0.0, 5.436, 2.928], [2.718, 8.154, 2.928], [0.0, 0.0, 2.928], [2.718, 2.718, 2.928], [9.513, 6.795, 4.287], [1.359, 9.513, 4.287], [9.513, 1.359, 4.287], [1.359, 4.077, 4.287], [4.077, 6.795, 4.287], [6.795, 9.513, 4.287], [4.077, 1.359, 4.287], [6.795, 4.077, 4.287], [4.63, 4.63, 2.006], [6.242, 6.242, 2.006], [7.348, 7.348, 2.006], [8.959, 8.959, 2.006], [4.632, 10.068, 2.0], [6.239, 0.804, 2.0], [7.35, 1.914, 2.0], [8.957, 3.522, 2.0], [0.804, 6.239, 2.0], [10.068, 4.632, 2.0], [3.522, 8.957, 2.0], [1.914, 7.35, 2.0], [0.806, 0.806, 2.006], [10.066, 10.066, 2.006], [1.912, 1.912, 2.006], [3.524, 3.524, 2.006], [8.175, 5.414, 5.643], [0.022, 8.133, 5.642], [8.134, 0.022, 5.643], [10.848, 2.743, 5.643], [2.693, 5.461, 5.642], [5.415, 8.171, 5.643], [2.743, 10.85, 5.642], [5.457, 2.694, 5.642], [1.356, 6.797, 7.081], [4.079, 9.509, 7.077], [1.36, 1.362, 6.915], [4.077, 4.081, 6.914], [6.795, 6.79, 6.926], [9.514, 9.512, 6.923], [6.797, 1.358, 7.08], [9.51, 4.079, 7.082], [-0.015, 5.451, 8.481], [2.719, 8.153, 8.479], [0.009, 10.874, 8.237], [2.712, 2.73, 8.231], [5.434, 5.424, 8.245], [8.152, 8.155, 8.24], [5.446, 10.859, 8.473], [8.15, 2.722, 8.482], [4.155, 6.727, 9.722], [6.873, 9.434, 9.736], [4.02, 1.437, 9.692], [6.725, 4.148, 9.743], [9.429, 6.878, 9.738], [1.281, 9.574, 9.731], [9.576, 1.278, 9.716], [1.42, 4.024, 9.719], [3.234, 4.924, 10.918], [5.94, 7.646, 10.957], [2.224, 0.52, 10.891], [4.944, 3.203, 10.955], [7.644, 5.944, 10.962], [10.362, 8.664, 10.962], [8.66, 10.368, 10.957], [0.499, 2.216, 10.91], [8.028, 5.569, 12.351], [8.283, 10.761, 12.343], [-0.019, 2.684, 12.859], [5.414, 2.796, 12.484], [4.793, 2.289, 13.021], [10.747, 8.285, 12.35], [2.743, 5.453, 12.865], [2.793, 0.082, 12.851], [5.551, 8.029, 12.343]], "held_atoms": [0, 1, 2, 3, 4, 5, 6, 7, 8, 9, 10, 11, 12, 13, 14, 15, 16, 17, 18, 19, 20, 21, 22, 23, 24, 25, 26, 27, 28, 29, 30, 31], "kicked_atoms": [74], "direction_of_the_kick": [0, 0, 1], "moves_of_over_0.2_Å_by_the_end_of_the_trial_at_5.048_eV": {"Si 50": [-0.03, 0.12, 0.17], "Si 62": [0.01, 0.09, 0.26], "Si 63": [-0.09, -0.04, 0.22], "Si 66": [-0.01, 0.0, 0.25], "Si 71": [0.01, 0.0, 0.26], "Cl 74": [0.34, -0.31, 2.94], "H 76": [0.03, 0.38, 0.18], "Cl 79": [0.13, -0.15, 0.13]}}, "run_times": ["r²SCAN relaxation in VASP (81 atoms): 274 s on 32 vCPUs (AMD EPYC).", "single point in VASP (r²SCAN), 7 runs (80 to 81 atoms): 71 to 453 s each on 32 vCPUs (AMD EPYC).", "single points of a free atom or molecule in VASP, in several spin states (r²SCAN) (1 atoms): 31 s on 16 vCPUs (AMD EPYC).", "a leg of a r²SCAN trajectory in VASP, 5 runs (81 atoms): 1,522 to 4,583 s each on 32 vCPUs (AMD EPYC, Intel Xeon).", "single points in VASP (r²SCAN, r²SCAN+rVV10, PBEsol, RPBE), 2 runs (80 to 81 atoms): 131 to 578 s each on 32 vCPUs (AMD EPYC, Intel Xeon).", "single points of a free atom or molecule in VASP, in several spin states (r²SCAN, r²SCAN+rVV10, PBEsol, RPBE) (1 atoms): 41 s on 16 vCPUs (AMD EPYC).", "r²SCAN single point in VASP, with Bader's charges by critic2 (81 atoms): 98 s on 32 vCPUs (AMD EPYC).", "single points in VASP (r²SCAN, HSE06), 2 runs (80 to 81 atoms): 656 to 1,797 s each on 32 vCPUs (AMD EPYC).", "single points of a free atom or molecule in VASP, in several spin states (r²SCAN, HSE06) (1 atoms): 42 s on 16 vCPUs (Intel Xeon)."]}